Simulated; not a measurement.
{"material": "amorphous Si₁O₁.₇₁N₀.₁₉ on GaN", "family": "amorphous insulators on GaN and silicon carbide", "design": {"channel": "GaN", "host": "Si", "guest": "Si", "share": 0.1, "nitrogen": 0.1}, "what": "one periodic stack of amorphous Si₁O₁.₇₁N₀.₁₉ and GaN(0001), with two interfaces", "formula": "Ga120H18N130O80Si43", "method": "Quenched from the melt with the learned potential PET-MAD, and partly relaxed in r²SCAN with the channel's inner planes held. The barriers use this stack's line-up, HSE06 edges for the channel, and dielectric-dependent PBE0 edges for the vibrating glass. The channel is two mirrored halves, whose backs are capped with hydrogen and face each other across a gap.", "check_against_measurements": {"summary": "Barriers for holes were compared with 18 photoemission values from three groups, mostly of simple oxides on GaN. A change of insulator within one group's values was 0.63 eV off, against 1.03 eV for predicting no change, but among the metal oxides alone it was hardly better than predicting no change. Barriers for electrons failed the same check (1.6 eV off, no better than no change), and oxynitrides, the interface's own dipole and the other properties are unchecked.", "properties": {"barrier for holes": {"bar": "missed, with an error in a change of 0.63 eV, where 0.5 was allowed and predicting no change gives 1.03", "least_change_taken_as_resolved": "0.65 eV"}}, "failed": {"barrier for electrons": "an error in a change of 1.63 eV, against a bar of 0.50 and 1.60 for predicting no change"}}, "known_limit": "Against 12 measured cases on GaN and SiC, ten of this method's conduction edges were within about 0.8 eV, as often high as low. MgO's was about 3 eV too low, and that of an oxide of Al and Ti 1.5 eV too high. So a change in the barrier for electrons between insulators was no better than predicting none.", "caveats": ["By our own rule, a cell is partly crystallised if its cations' strongest Bragg peak is over half a perfect crystal's. Glassy ones have 0.15 to 0.4 of it, and some lie between.", "The hybrid's gaps of these glasses can miss those of real films by about 2 eV either way. Silica's is 9.9 eV against a measured 8.9 (Afanas'ev and Stesmans, 2000), and MgO's barriers on GaN are 2.3 eV for holes and 0.1 for electrons, against a measured 1.2 and 2.8 (Supardan and colleagues, 2019)."], "against_photoemission": "This very pair wasn't compared. In the check's SiO₂ on GaN, the barrier for holes is within 0.1 eV of the median of 2 series of measurements (whose values span 1.2 eV). Nitrogen moves the valence edge, and this design may miss by another amount.", "quench_ps": 13.8, "partly_crystallised": false, "strongest_bragg_peak_of_the_cations": 0.253, "barriers_ev": {"electrons": 3.639, "holes": 1.754}, "r2scan_gap_at_one_k_point_ev": 1.677, "largest_force_left_ev_angstrom": 0.037, "structure_from_learned_potential": {"lattice_angstrom": [[9.567, 5.524, 0.0], [-9.567, 5.524, 0.0], [0.0, 0.0, 46.866]], "sites_fractional": [["Ga", 0.0094, 0.4942, 0.5981], ["Ga", 0.1654, 0.8308, 0.5971], ["Ga", 0.0063, 0.0045, 0.6], ["Ga", 0.1559, 0.3506, 0.6018], ["Ga", 0.3316, 0.6626, 0.5984], ["Ga", 0.3282, 0.1736, 0.6035], ["Ga", 0.5042, 0.497, 0.5961], ["Ga", 0.6661, 0.825, 0.5971], ["Ga", 0.5028, 0.993, 0.6039], ["Ga", 0.6661, 0.3326, 0.5924], ["Ga", 0.8399, 0.6682, 0.5953], ["Ga", 0.8389, 0.1639, 0.5987], ["N", 0.1703, 0.6713, 0.5837], ["N", 0.3356, 0.0032, 0.5903], ["N", 0.1675, 0.1803, 0.5873], ["N", 0.336, 0.4993, 0.5858], ["N", 0.4986, 0.8319, 0.5851], ["N", 0.4965, 0.3246, 0.5839], ["N", 0.6709, 0.6631, 0.5818], ["N", 0.8342, 0.9943, 0.5856], ["N", 0.6661, 0.1621, 0.5877], ["N", 0.8397, 0.4964, 0.5853], ["N", 0.0068, 0.8383, 0.5838], ["N", 0.9922, 0.3263, 0.5816], ["Ga", 0.1675, 0.6675, 0.5426], ["Ga", 0.3347, 0.0017, 0.5451], ["Ga", 0.167, 0.1697, 0.5451], ["Ga", 0.3326, 0.4992, 0.5437], ["Ga", 0.4995, 0.8332, 0.5437], ["Ga", 0.4977, 0.3318, 0.5424], ["Ga", 0.6669, 0.6667, 0.5418], ["Ga", 0.8343, 0.999, 0.5437], ["Ga", 0.6668, 0.1639, 0.5437], ["Ga", 0.8357, 0.5004, 0.5426], ["Ga", 0.0014, 0.8351, 0.5426], ["Ga", 0.0, 0.3324, 0.542], ["N", 0.0, 0.5, 0.5296], ["N", 0.1667, 0.8333, 0.5296], ["N", 0.0, 0.0, 0.5296], ["N", 0.1667, 0.3333, 0.5296], ["N", 0.3333, 0.6667, 0.5296], ["N", 0.3333, 0.1667, 0.5296], ["N", 0.5, 0.5, 0.5296], ["N", 0.6667, 0.8333, 0.5296], ["N", 0.5, 0.0, 0.5296], ["N", 0.6667, 0.3333, 0.5296], ["N", 0.8333, 0.6667, 0.5296], ["N", 0.8333, 0.1667, 0.5296], ["Ga", 0.0, 0.5, 0.4878], ["Ga", 0.1667, 0.8333, 0.4878], ["Ga", 0.0, 0.0, 0.4878], ["Ga", 0.1667, 0.3333, 0.4878], ["Ga", 0.3333, 0.6667, 0.4878], ["Ga", 0.3333, 0.1667, 0.4878], ["Ga", 0.5, 0.5, 0.4878], ["Ga", 0.6667, 0.8333, 0.4878], ["Ga", 0.5, 0.0, 0.4878], ["Ga", 0.6667, 0.3333, 0.4878], ["Ga", 0.8333, 0.6667, 0.4878], ["Ga", 0.8333, 0.1667, 0.4878], ["N", 0.1667, 0.6667, 0.4742], ["N", 0.3333, 1.0, 0.4742], ["N", 0.1667, 0.1667, 0.4742], ["N", 0.3333, 0.5, 0.4742], ["N", 0.5, 0.8333, 0.4742], ["N", 0.5, 0.3333, 0.4742], ["N", 0.6667, 0.6667, 0.4742], ["N", 0.8333, 1.0, 0.4742], ["N", 0.6667, 0.1667, 0.4742], ["N", 0.8333, 0.5, 0.4742], ["N", 0.0, 0.8333, 0.4742], ["N", 1.0, 0.3333, 0.4742], ["Ga", 0.1667, 0.6667, 0.4324], ["Ga", 0.3333, 1.0, 0.4324], ["Ga", 0.1667, 0.1667, 0.4324], ["Ga", 0.3333, 0.5, 0.4324], ["Ga", 0.5, 0.8333, 0.4324], ["Ga", 0.5, 0.3333, 0.4324], ["Ga", 0.6667, 0.6667, 0.4324], ["Ga", 0.8333, 1.0, 0.4324], ["Ga", 0.6667, 0.1667, 0.4324], ["Ga", 0.8333, 0.5, 0.4324], ["Ga", 0.0, 0.8333, 0.4324], ["Ga", 1.0, 0.3333, 0.4324], ["N", 0.0, 0.5, 0.4188], ["N", 0.1667, 0.8333, 0.4188], ["N", 0.0, 0.0, 0.4188], ["N", 0.1667, 0.3333, 0.4188], ["N", 0.3333, 0.6667, 0.4188], ["N", 0.3333, 0.1667, 0.4188], ["N", 0.5, 0.5, 0.4188], ["N", 0.6667, 0.8333, 0.4188], ["N", 0.5, 0.0, 0.4188], ["N", 0.6667, 0.3333, 0.4188], ["N", 0.8333, 0.6667, 0.4188], ["N", 0.8333, 0.1667, 0.4188], ["Ga", 0.0, 0.5, 0.377], ["Ga", 0.1667, 0.8333, 0.377], ["Ga", 0.0, 0.0, 0.377], ["Ga", 0.1667, 0.3333, 0.377], ["Ga", 0.3333, 0.6667, 0.377], ["Ga", 0.3333, 0.1667, 0.377], ["Ga", 0.5, 0.5, 0.377], ["Ga", 0.6667, 0.8333, 0.377], ["Ga", 0.5, 0.0, 0.377], ["Ga", 0.6667, 0.3333, 0.377], ["Ga", 0.8333, 0.6667, 0.377], ["Ga", 0.8333, 0.1667, 0.377], ["N", 0.1667, 0.6667, 0.3633], ["N", 0.3333, 1.0, 0.3633], ["N", 0.1667, 0.1667, 0.3633], ["N", 0.3333, 0.5, 0.3633], ["N", 0.5, 0.8333, 0.3633], ["N", 0.5, 0.3333, 0.3633], ["N", 0.6667, 0.6667, 0.3633], ["N", 0.8333, 1.0, 0.3633], ["N", 0.6667, 0.1667, 0.3633], ["N", 0.8333, 0.5, 0.3633], ["N", 0.0, 0.8333, 0.3633], ["N", 1.0, 0.3333, 0.3633], ["H", 0.3333, 1.0, 0.3416], ["H", 0.1667, 0.1667, 0.3416], ["H", 0.3333, 0.5, 0.3416], ["H", 0.5, 0.8333, 0.3416], ["H", 0.6667, 0.6667, 0.3416], ["H", 0.6667, 0.1667, 0.3416], ["H", 0.8333, 0.5, 0.3416], ["H", 0.0, 0.8333, 0.3416], ["H", 1.0, 0.3333, 0.3416], ["Ga", 0.004, 0.4974, 0.0042], ["Ga", 0.1621, 0.8377, 0.003], ["Ga", 0.9996, 0.0, 0.9994], ["Ga", 0.1652, 0.3306, 0.9934], ["Ga", 0.3195, 0.6508, 0.0014], ["Ga", 0.3325, 0.168, 0.0001], ["Ga", 0.4928, 0.4926, 0.0008], ["Ga", 0.665, 0.8325, 0.0056], ["Ga", 0.4951, 0.0021, 0.0011], ["Ga", 0.6642, 0.331, 0.0001], ["Ga", 0.8323, 0.6679, 0.9955], ["Ga", 0.8377, 0.1742, 0.9996], ["N", 0.1636, 0.6704, 0.015], ["N", 0.3333, 0.0024, 0.0153], ["N", 0.164, 0.165, 0.0135], ["N", 0.3283, 0.4918, 0.015], ["N", 0.4926, 0.8286, 0.011], ["N", 0.5024, 0.3328, 0.015], ["N", 0.6647, 0.6642, 0.0122], ["N", 0.8293, 0.002, 0.0135], ["N", 0.6659, 0.1631, 0.0136], ["N", 0.8349, 0.5014, 0.0114], ["N", 0.9902, 0.8296, 0.0137], ["N", 0.0072, 0.3342, 0.0144], ["Ga", 0.1667, 0.6677, 0.0564], ["Ga", 0.3335, 0.0016, 0.0562], ["Ga", 0.1668, 0.1677, 0.0545], ["Ga", 0.3315, 0.4968, 0.0554], ["Ga", 0.4977, 0.8327, 0.0556], ["Ga", 0.4998, 0.3327, 0.0556], ["Ga", 0.6665, 0.6642, 0.0552], ["Ga", 0.835, 0.0022, 0.0557], ["Ga", 0.6672, 0.1666, 0.0553], ["Ga", 0.8328, 0.5007, 0.0547], ["Ga", 0.9976, 0.8329, 0.0551], ["Ga", 0.0029, 0.3328, 0.0556], ["N", 0.0, 0.5, 0.0691], ["N", 0.1667, 0.8333, 0.0691], ["N", 0.0, 0.0, 0.0691], ["N", 0.1667, 0.3333, 0.0691], ["N", 0.3333, 0.6667, 0.0691], ["N", 0.3333, 0.1667, 0.0691], ["N", 0.5, 0.5, 0.0691], ["N", 0.6667, 0.8333, 0.0691], ["N", 0.5, 0.0, 0.0691], ["N", 0.6667, 0.3333, 0.0691], ["N", 0.8333, 0.6667, 0.0691], ["N", 0.8333, 0.1667, 0.0691], ["Ga", 0.0, 0.5, 0.1108], ["Ga", 0.1667, 0.8333, 0.1108], ["Ga", 0.0, 0.0, 0.1108], ["Ga", 0.1667, 0.3333, 0.1108], ["Ga", 0.3333, 0.6667, 0.1108], ["Ga", 0.3333, 0.1667, 0.1108], ["Ga", 0.5, 0.5, 0.1108], ["Ga", 0.6667, 0.8333, 0.1108], ["Ga", 0.5, 0.0, 0.1108], ["Ga", 0.6667, 0.3333, 0.1108], ["Ga", 0.8333, 0.6667, 0.1108], ["Ga", 0.8333, 0.1667, 0.1108], ["N", 0.1667, 0.6667, 0.1245], ["N", 0.3333, 1.0, 0.1245], ["N", 0.1667, 0.1667, 0.1245], ["N", 0.3333, 0.5, 0.1245], ["N", 0.5, 0.8333, 0.1245], ["N", 0.5, 0.3333, 0.1245], ["N", 0.6667, 0.6667, 0.1245], ["N", 0.8333, 1.0, 0.1245], ["N", 0.6667, 0.1667, 0.1245], ["N", 0.8333, 0.5, 0.1245], ["N", 0.0, 0.8333, 0.1245], ["N", 1.0, 0.3333, 0.1245], ["Ga", 0.1667, 0.6667, 0.1662], ["Ga", 0.3333, 1.0, 0.1662], ["Ga", 0.1667, 0.1667, 0.1662], ["Ga", 0.3333, 0.5, 0.1662], ["Ga", 0.5, 0.8333, 0.1662], ["Ga", 0.5, 0.3333, 0.1662], ["Ga", 0.6667, 0.6667, 0.1662], ["Ga", 0.8333, 1.0, 0.1662], ["Ga", 0.6667, 0.1667, 0.1662], ["Ga", 0.8333, 0.5, 0.1662], ["Ga", 0.0, 0.8333, 0.1662], ["Ga", 1.0, 0.3333, 0.1662], ["N", 0.0, 0.5, 0.1799], ["N", 0.1667, 0.8333, 0.1799], ["N", 0.0, 0.0, 0.1799], ["N", 0.1667, 0.3333, 0.1799], ["N", 0.3333, 0.6667, 0.1799], ["N", 0.3333, 0.1667, 0.1799], ["N", 0.5, 0.5, 0.1799], ["N", 0.6667, 0.8333, 0.1799], ["N", 0.5, 0.0, 0.1799], ["N", 0.6667, 0.3333, 0.1799], ["N", 0.8333, 0.6667, 0.1799], ["N", 0.8333, 0.1667, 0.1799], ["Ga", 0.0, 0.5, 0.2217], ["Ga", 0.1667, 0.8333, 0.2217], ["Ga", 0.0, 0.0, 0.2217], ["Ga", 0.1667, 0.3333, 0.2217], ["Ga", 0.3333, 0.6667, 0.2217], ["Ga", 0.3333, 0.1667, 0.2217], ["Ga", 0.5, 0.5, 0.2217], ["Ga", 0.6667, 0.8333, 0.2217], ["Ga", 0.5, 0.0, 0.2217], ["Ga", 0.6667, 0.3333, 0.2217], ["Ga", 0.8333, 0.6667, 0.2217], ["Ga", 0.8333, 0.1667, 0.2217], ["N", 0.1667, 0.6667, 0.2353], ["N", 0.3333, 1.0, 0.2353], ["N", 0.1667, 0.1667, 0.2353], ["N", 0.3333, 0.5, 0.2353], ["N", 0.5, 0.8333, 0.2353], ["N", 0.5, 0.3333, 0.2353], ["N", 0.6667, 0.6667, 0.2353], ["N", 0.8333, 1.0, 0.2353], ["N", 0.6667, 0.1667, 0.2353], ["N", 0.8333, 0.5, 0.2353], ["N", 0.0, 0.8333, 0.2353], ["N", 1.0, 0.3333, 0.2353], ["H", 0.3333, 1.0, 0.2571], ["H", 0.1667, 0.1667, 0.2571], ["H", 0.3333, 0.5, 0.2571], ["H", 0.5, 0.8333, 0.2571], ["H", 0.6667, 0.6667, 0.2571], ["H", 0.6667, 0.1667, 0.2571], ["H", 0.8333, 0.5, 0.2571], ["H", 0.0, 0.8333, 0.2571], ["H", 1.0, 0.3333, 0.2571], ["N", 0.1182, 0.4785, 0.628], ["O", 0.6409, 0.4964, 0.9183], ["Si", 0.8055, 0.0882, 0.8362], ["Si", 0.0644, 0.0083, 0.6694], ["O", 0.9636, 0.2113, 0.8389], ["O", 0.8759, 0.3802, 0.7865], ["O", 0.7161, 0.1488, 0.7628], ["O", 0.477, 0.7909, 0.7417], ["Si", 0.2255, 0.5943, 0.8], ["O", 0.6423, 0.7624, 0.7806], ["O", 0.3363, 0.7831, 0.9503], ["O", 0.8569, 0.0108, 0.7715], ["Si", 0.5645, 0.9649, 0.8713], ["O", 0.5287, 0.8418, 0.8944], ["Si", 0.8615, 0.5336, 0.7121], ["O", 0.4364, 0.3762, 0.8047], ["N", 0.9821, 0.8362, 0.6809], ["O", 0.2124, 0.5407, 0.97], ["O", 0.1082, 0.7159, 0.6434], ["O", 0.9023, 0.3549, 0.9114], ["O", 0.4618, 0.8831, 0.8448], ["O", 0.9639, 0.635, 0.7826], ["O", 0.352, 0.6957, 0.642], ["O", 0.2254, 0.3098, 0.8362], ["O", 0.3691, 0.3478, 0.9132], ["Si", 0.5689, 0.3954, 0.7867], ["N", 0.2244, 0.0812, 0.6882], ["Si", 0.34, 0.321, 0.9475], ["O", 0.5406, 0.0971, 0.8737], ["O", 0.673, 0.6246, 0.6783], ["O", 0.8245, 0.6689, 0.9566], ["Si", 0.1094, 0.3521, 0.8446], ["O", 0.9329, 0.1347, 0.9199], ["O", 0.4633, 0.0312, 0.9602], ["O", 0.1889, 0.4386, 0.7269], ["O", 0.5124, 0.1766, 0.6666], ["N", 0.5348, 0.9626, 0.6432], ["O", 0.1371, 0.5538, 0.7713], ["Si", 0.904, 0.1808, 0.6684], ["Si", 0.758, 0.6565, 0.9255], ["N", 0.8396, 0.6786, 0.6344], ["Si", 0.558, 0.8963, 0.7154], ["O", 0.5003, 0.99, 0.7009], ["O", 0.7247, 0.1521, 0.8184], ["Si", 0.4668, 0.1839, 0.883], ["O", 0.5285, 0.3441, 0.8719], ["O", 0.9155, 0.1838, 0.6342], ["O", 0.4494, 0.4649, 0.9636], ["Si", 0.9553, 0.6948, 0.8712], ["O", 0.2193, 0.1257, 0.7979], ["Si", 0.6276, 0.6967, 0.7024], ["O", 0.3028, 0.1014, 0.875], ["O", 0.213, 0.2178, 0.7348], ["Si", 0.3951, 0.8846, 0.8147], ["O", 0.3565, 0.1937, 0.9616], ["Si", 0.8173, 0.0967, 0.7494], ["O", 0.0351, 0.9576, 0.7314], ["O", 0.5589, 0.4937, 0.6323], ["Si", 0.2934, 0.0516, 0.7818], ["Si", 0.1804, 0.6105, 0.6515], ["O", 0.1738, 0.8809, 0.9656], ["O", 0.1407, 0.4816, 0.8242], ["Si", 0.0775, 0.4562, 0.7072], ["O", 0.8882, 0.2528, 0.9643], ["Si", 0.5762, 0.0753, 0.6713], ["Si", 0.2012, 0.0702, 0.7256], ["Si", 0.2695, 0.6221, 0.9398], ["O", 0.5153, 0.3684, 0.7541], ["Si", 0.0353, 0.4765, 0.8948], ["O", 0.9719, 0.2236, 0.7425], ["O", 0.9665, 0.0784, 0.6782], ["Si", 0.978, 0.5118, 0.7663], ["Si", 0.6764, 0.6431, 0.6442], ["O", 0.3591, 0.0062, 0.8073], ["Si", 0.7929, 0.8804, 0.7926], ["O", 0.2725, 0.9278, 0.9142], ["O", 0.9924, 0.5709, 0.8758], ["O", 0.7036, 0.5399, 0.7963], ["O", 0.7446, 0.1466, 0.6759], ["O", 0.3405, 0.2304, 0.6407], ["O", 0.2478, 0.7409, 0.8125], ["Si", 0.5354, 0.7059, 0.9057], ["N", 0.2953, 0.0304, 0.7482], ["O", 0.6601, 0.3078, 0.962], ["Si", 0.7285, 0.2387, 0.7905], ["O", 0.6016, 0.2703, 0.7939], ["O", 0.1446, 0.5816, 0.918], ["Si", 0.0474, 0.1126, 0.9381], ["O", 0.1701, 0.5898, 0.6858], ["O", 0.1899, 0.333, 0.7803], ["N", 0.9622, 0.4804, 0.7296], ["O", 0.7705, 0.8071, 0.7184], ["O", 0.0761, 0.9993, 0.6353], ["O", 0.7866, 0.9446, 0.8231], ["Si", 0.4995, 0.7629, 0.7747], ["Si", 0.9223, 0.8205, 0.7149], ["Si", 0.8629, 0.6583, 0.8043], ["O", 0.0884, 0.8531, 0.8731], ["O", 0.505, 0.8945, 0.791], ["O", 0.7203, 0.0023, 0.7239], ["O", 0.8907, 0.6637, 0.8387], ["Si", 0.1832, 0.9807, 0.8948], ["O", 0.3778, 0.6217, 0.7896], ["Si", 0.2681, 0.2886, 0.8043], ["O", 0.5199, 0.5862, 0.8827], ["Si", 0.96, 0.7027, 0.6591], ["O", 0.6791, 0.7507, 0.9234], ["N", 0.5477, 0.7837, 0.6889], ["Si", 0.5236, 0.807, 0.6531], ["Si", 0.5808, 0.1766, 0.9418], ["O", 0.4431, 0.3287, 0.6963], ["O", 0.9074, 0.5624, 0.6788], ["O", 0.1094, 0.045, 0.9145], ["O", 0.54, 0.5665, 0.7238], ["Si", 0.5469, 0.4224, 0.7213], ["O", 0.4952, 0.1972, 0.917], ["O", 0.889, 0.811, 0.7956], ["Si", 0.8547, 0.2163, 0.9308], ["O", 0.8628, 0.6969, 0.898], ["O", 0.9024, 0.678, 0.7284], ["O", 0.9617, 0.9949, 0.962], ["Si", 0.3039, 0.9092, 0.9466], ["O", 0.1101, 0.4067, 0.8765], ["Si", 0.1415, 0.3016, 0.7467], ["Si", 0.5135, 0.4447, 0.8957], ["O", 0.3989, 0.6185, 0.9257], ["O", 0.6963, 0.4311, 0.7153], ["N", 0.1678, 0.2694, 0.9543], ["O", 0.6843, 0.1254, 0.9285], ["N", 0.6334, 0.7691, 0.6355], ["O", 0.9966, 0.3262, 0.6856], ["Si", 0.3803, 0.2043, 0.6723], ["O", 0.7314, 0.0387, 0.8667]]}, "structure_after_r2scan": {"lattice_angstrom": [[9.567, 5.524, 0.0], [-9.567, 5.524, 0.0], [0.0, 0.0, 46.866]], "sites_fractional": [["Ga", 0.0086, 0.4966, 0.5978], ["Ga", 0.1631, 0.8325, 0.5977], ["Ga", 0.005, 0.0044, 0.6001], ["Ga", 0.1533, 0.3494, 0.6024], ["Ga", 0.3268, 0.6615, 0.5992], ["Ga", 0.3268, 0.1751, 0.6036], ["Ga", 0.5022, 0.4974, 0.5966], ["Ga", 0.6626, 0.8251, 0.5976], ["Ga", 0.5015, 0.9935, 0.604], ["Ga", 0.6653, 0.3335, 0.5932], ["Ga", 0.8369, 0.6691, 0.5958], ["Ga", 0.84, 0.1662, 0.5986], ["N", 0.1688, 0.6738, 0.5836], ["N", 0.3347, 0.0047, 0.5903], ["N", 0.1657, 0.1796, 0.5872], ["N", 0.3338, 0.4997, 0.5861], ["N", 0.4955, 0.8313, 0.5853], ["N", 0.496, 0.3261, 0.5841], ["N", 0.6685, 0.6641, 0.5821], ["N", 0.8325, 0.9948, 0.586], ["N", 0.6661, 0.1632, 0.5878], ["N", 0.8381, 0.4979, 0.5854], ["N", 0.0043, 0.8383, 0.5839], ["N", 0.9928, 0.3291, 0.5816], ["Ga", 0.1677, 0.6681, 0.5427], ["Ga", 0.3344, 0.0017, 0.5454], ["Ga", 0.1667, 0.1699, 0.5452], ["Ga", 0.3322, 0.4994, 0.544], ["Ga", 0.4989, 0.8329, 0.544], ["Ga", 0.4977, 0.3319, 0.5427], ["Ga", 0.6667, 0.6669, 0.5421], ["Ga", 0.834, 0.9989, 0.544], ["Ga", 0.6668, 0.1641, 0.5439], ["Ga", 0.8356, 0.5006, 0.5429], ["Ga", 0.0012, 0.835, 0.5428], ["Ga", 0.0002, 0.3326, 0.542], ["N", 0.0, 0.5, 0.5296], ["N", 0.1667, 0.8333, 0.5296], ["N", 0.0, 0.0, 0.5296], ["N", 0.1667, 0.3333, 0.5296], ["N", 0.3333, 0.6667, 0.5296], ["N", 0.3333, 0.1667, 0.5296], ["N", 0.5, 0.5, 0.5296], ["N", 0.6667, 0.8333, 0.5296], ["N", 0.5, 0.0, 0.5296], ["N", 0.6667, 0.3333, 0.5296], ["N", 0.8333, 0.6667, 0.5296], ["N", 0.8333, 0.1667, 0.5296], ["Ga", 0.0, 0.5, 0.4878], ["Ga", 0.1667, 0.8333, 0.4878], ["Ga", 0.0, 0.0, 0.4878], ["Ga", 0.1667, 0.3333, 0.4878], ["Ga", 0.3333, 0.6667, 0.4878], ["Ga", 0.3333, 0.1667, 0.4878], ["Ga", 0.5, 0.5, 0.4878], ["Ga", 0.6667, 0.8333, 0.4878], ["Ga", 0.5, 0.0, 0.4878], ["Ga", 0.6667, 0.3333, 0.4878], ["Ga", 0.8333, 0.6667, 0.4878], ["Ga", 0.8333, 0.1667, 0.4878], ["N", 0.1667, 0.6667, 0.4742], ["N", 0.3333, 1.0, 0.4742], ["N", 0.1667, 0.1667, 0.4742], ["N", 0.3333, 0.5, 0.4742], ["N", 0.5, 0.8333, 0.4742], ["N", 0.5, 0.3333, 0.4742], ["N", 0.6667, 0.6667, 0.4742], ["N", 0.8333, 1.0, 0.4742], ["N", 0.6667, 0.1667, 0.4742], ["N", 0.8333, 0.5, 0.4742], ["N", 0.0, 0.8333, 0.4742], ["N", 1.0, 0.3333, 0.4742], ["Ga", 0.1667, 0.6667, 0.4324], ["Ga", 0.3333, 1.0, 0.4324], ["Ga", 0.1667, 0.1667, 0.4324], ["Ga", 0.3333, 0.5, 0.4324], ["Ga", 0.5, 0.8333, 0.4324], ["Ga", 0.5, 0.3333, 0.4324], ["Ga", 0.6667, 0.6667, 0.4324], ["Ga", 0.8333, 1.0, 0.4324], ["Ga", 0.6667, 0.1667, 0.4324], ["Ga", 0.8333, 0.5, 0.4324], ["Ga", 0.0, 0.8333, 0.4324], ["Ga", 1.0, 0.3333, 0.4324], ["N", 0.0, 0.5, 0.4188], ["N", 0.1667, 0.8333, 0.4188], ["N", 0.0, 0.0, 0.4188], ["N", 0.1667, 0.3333, 0.4188], ["N", 0.3333, 0.6667, 0.4188], ["N", 0.3333, 0.1667, 0.4188], ["N", 0.5, 0.5, 0.4188], ["N", 0.6667, 0.8333, 0.4188], ["N", 0.5, 0.0, 0.4188], ["N", 0.6667, 0.3333, 0.4188], ["N", 0.8333, 0.6667, 0.4188], ["N", 0.8333, 0.1667, 0.4188], ["Ga", 0.0, 0.5, 0.377], ["Ga", 0.1667, 0.8333, 0.377], ["Ga", 0.0, 0.0, 0.377], ["Ga", 0.1667, 0.3333, 0.377], ["Ga", 0.3333, 0.6667, 0.377], ["Ga", 0.3333, 0.1667, 0.377], ["Ga", 0.5, 0.5, 0.377], ["Ga", 0.6667, 0.8333, 0.377], ["Ga", 0.5, 0.0, 0.377], ["Ga", 0.6667, 0.3333, 0.377], ["Ga", 0.8333, 0.6667, 0.377], ["Ga", 0.8333, 0.1667, 0.377], ["N", 0.1667, 0.6667, 0.3633], ["N", 0.3333, 1.0, 0.3633], ["N", 0.1667, 0.1667, 0.3633], ["N", 0.3333, 0.5, 0.3633], ["N", 0.5, 0.8333, 0.3633], ["N", 0.5, 0.3333, 0.3633], ["N", 0.6667, 0.6667, 0.3633], ["N", 0.8333, 1.0, 0.3633], ["N", 0.6667, 0.1667, 0.3633], ["N", 0.8333, 0.5, 0.3633], ["N", 0.0, 0.8333, 0.3633], ["N", 1.0, 0.3333, 0.3633], ["H", 0.3333, 1.0, 0.3416], ["H", 0.1667, 0.1667, 0.3416], ["H", 0.3333, 0.5, 0.3416], ["H", 0.5, 0.8333, 0.3416], ["H", 0.6667, 0.6667, 0.3416], ["H", 0.6667, 0.1667, 0.3416], ["H", 0.8333, 0.5, 0.3416], ["H", 0.0, 0.8333, 0.3416], ["H", 1.0, 0.3333, 0.3416], ["Ga", 0.0066, 0.4985, 0.0029], ["Ga", 0.1628, 0.8388, 0.0029], ["Ga", 0.0005, 0.0009, 0.9991], ["Ga", 0.165, 0.3306, 0.9931], ["Ga", 0.3192, 0.6518, 0.0013], ["Ga", 0.3335, 0.1692, 0.9999], ["Ga", 0.4932, 0.4936, 0.0004], ["Ga", 0.6659, 0.8332, 0.0053], ["Ga", 0.496, 0.0028, 0.0011], ["Ga", 0.6655, 0.332, 0.9997], ["Ga", 0.832, 0.6684, 0.9953], ["Ga", 0.8385, 0.1745, 0.9996], ["N", 0.1642, 0.6716, 0.0149], ["N", 0.3344, 0.0038, 0.0152], ["N", 0.1651, 0.1658, 0.0134], ["N", 0.3286, 0.4929, 0.0147], ["N", 0.4932, 0.8293, 0.0112], ["N", 0.5037, 0.3342, 0.0147], ["N", 0.6649, 0.6646, 0.0122], ["N", 0.8307, 0.0026, 0.0134], ["N", 0.6667, 0.1638, 0.0136], ["N", 0.8366, 0.5023, 0.0111], ["N", 0.9907, 0.8303, 0.0135], ["N", 0.0074, 0.3349, 0.0143], ["Ga", 0.1663, 0.6676, 0.0563], ["Ga", 0.3336, 0.0019, 0.0561], ["Ga", 0.1669, 0.1678, 0.0543], ["Ga", 0.3315, 0.4967, 0.0552], ["Ga", 0.4978, 0.8328, 0.0555], ["Ga", 0.5, 0.3329, 0.0554], ["Ga", 0.6665, 0.6642, 0.0551], ["Ga", 0.8351, 0.0023, 0.0555], ["Ga", 0.6672, 0.1668, 0.0552], ["Ga", 0.8335, 0.5009, 0.0544], ["Ga", 0.9976, 0.833, 0.0549], ["Ga", 0.003, 0.3333, 0.0554], ["N", 0.0, 0.5, 0.0691], ["N", 0.1667, 0.8333, 0.0691], ["N", 0.0, 0.0, 0.0691], ["N", 0.1667, 0.3333, 0.0691], ["N", 0.3333, 0.6667, 0.0691], ["N", 0.3333, 0.1667, 0.0691], ["N", 0.5, 0.5, 0.0691], ["N", 0.6667, 0.8333, 0.0691], ["N", 0.5, 0.0, 0.0691], ["N", 0.6667, 0.3333, 0.0691], ["N", 0.8333, 0.6667, 0.0691], ["N", 0.8333, 0.1667, 0.0691], ["Ga", 0.0, 0.5, 0.1108], ["Ga", 0.1667, 0.8333, 0.1108], ["Ga", 0.0, 0.0, 0.1108], ["Ga", 0.1667, 0.3333, 0.1108], ["Ga", 0.3333, 0.6667, 0.1108], ["Ga", 0.3333, 0.1667, 0.1108], ["Ga", 0.5, 0.5, 0.1108], ["Ga", 0.6667, 0.8333, 0.1108], ["Ga", 0.5, 0.0, 0.1108], ["Ga", 0.6667, 0.3333, 0.1108], ["Ga", 0.8333, 0.6667, 0.1108], ["Ga", 0.8333, 0.1667, 0.1108], ["N", 0.1667, 0.6667, 0.1245], ["N", 0.3333, 1.0, 0.1245], ["N", 0.1667, 0.1667, 0.1245], ["N", 0.3333, 0.5, 0.1245], ["N", 0.5, 0.8333, 0.1245], ["N", 0.5, 0.3333, 0.1245], ["N", 0.6667, 0.6667, 0.1245], ["N", 0.8333, 1.0, 0.1245], ["N", 0.6667, 0.1667, 0.1245], ["N", 0.8333, 0.5, 0.1245], ["N", 0.0, 0.8333, 0.1245], ["N", 1.0, 0.3333, 0.1245], ["Ga", 0.1667, 0.6667, 0.1662], ["Ga", 0.3333, 1.0, 0.1662], ["Ga", 0.1667, 0.1667, 0.1662], ["Ga", 0.3333, 0.5, 0.1662], ["Ga", 0.5, 0.8333, 0.1662], ["Ga", 0.5, 0.3333, 0.1662], ["Ga", 0.6667, 0.6667, 0.1662], ["Ga", 0.8333, 1.0, 0.1662], ["Ga", 0.6667, 0.1667, 0.1662], ["Ga", 0.8333, 0.5, 0.1662], ["Ga", 0.0, 0.8333, 0.1662], ["Ga", 1.0, 0.3333, 0.1662], ["N", 0.0, 0.5, 0.1799], ["N", 0.1667, 0.8333, 0.1799], ["N", 0.0, 0.0, 0.1799], ["N", 0.1667, 0.3333, 0.1799], ["N", 0.3333, 0.6667, 0.1799], ["N", 0.3333, 0.1667, 0.1799], ["N", 0.5, 0.5, 0.1799], ["N", 0.6667, 0.8333, 0.1799], ["N", 0.5, 0.0, 0.1799], ["N", 0.6667, 0.3333, 0.1799], ["N", 0.8333, 0.6667, 0.1799], ["N", 0.8333, 0.1667, 0.1799], ["Ga", 0.0, 0.5, 0.2217], ["Ga", 0.1667, 0.8333, 0.2217], ["Ga", 0.0, 0.0, 0.2217], ["Ga", 0.1667, 0.3333, 0.2217], ["Ga", 0.3333, 0.6667, 0.2217], ["Ga", 0.3333, 0.1667, 0.2217], ["Ga", 0.5, 0.5, 0.2217], ["Ga", 0.6667, 0.8333, 0.2217], ["Ga", 0.5, 0.0, 0.2217], ["Ga", 0.6667, 0.3333, 0.2217], ["Ga", 0.8333, 0.6667, 0.2217], ["Ga", 0.8333, 0.1667, 0.2217], ["N", 0.1667, 0.6667, 0.2353], ["N", 0.3333, 1.0, 0.2353], ["N", 0.1667, 0.1667, 0.2353], ["N", 0.3333, 0.5, 0.2353], ["N", 0.5, 0.8333, 0.2353], ["N", 0.5, 0.3333, 0.2353], ["N", 0.6667, 0.6667, 0.2353], ["N", 0.8333, 1.0, 0.2353], ["N", 0.6667, 0.1667, 0.2353], ["N", 0.8333, 0.5, 0.2353], ["N", 0.0, 0.8333, 0.2353], ["N", 1.0, 0.3333, 0.2353], ["H", 0.3333, 1.0, 0.2571], ["H", 0.1667, 0.1667, 0.2571], ["H", 0.3333, 0.5, 0.2571], ["H", 0.5, 0.8333, 0.2571], ["H", 0.6667, 0.6667, 0.2571], ["H", 0.6667, 0.1667, 0.2571], ["H", 0.8333, 0.5, 0.2571], ["H", 0.0, 0.8333, 0.2571], ["H", 1.0, 0.3333, 0.2571], ["N", 0.1212, 0.4866, 0.6276], ["O", 0.6396, 0.4965, 0.9178], ["Si", 0.8168, 0.1064, 0.837], ["Si", 0.0626, 0.0119, 0.6692], ["O", 0.9482, 0.2501, 0.8474], ["O", 0.8726, 0.3696, 0.7856], ["O", 0.7133, 0.1357, 0.7623], ["O", 0.5243, 0.828, 0.7445], ["Si", 0.2224, 0.6081, 0.7997], ["O", 0.6404, 0.8086, 0.7946], ["O", 0.3385, 0.783, 0.9519], ["O", 0.851, 0.9933, 0.7662], ["Si", 0.5548, 0.9573, 0.8691], ["O", 0.516, 0.8341, 0.8927], ["Si", 0.8588, 0.5411, 0.713], ["O", 0.4191, 0.3465, 0.8067], ["N", 0.9768, 0.8405, 0.681], ["O", 0.204, 0.5382, 0.9704], ["O", 0.1027, 0.719, 0.6436], ["O", 0.9074, 0.3545, 0.9115], ["O", 0.436, 0.884, 0.8448], ["O", 0.9403, 0.6205, 0.7834], ["O", 0.3491, 0.7014, 0.643], ["O", 0.2039, 0.305, 0.8368], ["O", 0.3685, 0.345, 0.913], ["Si", 0.5564, 0.3847, 0.7879], ["N", 0.2221, 0.0872, 0.6881], ["Si", 0.3404, 0.3224, 0.9473], ["O", 0.554, 0.1028, 0.8732], ["O", 0.6661, 0.6275, 0.6791], ["O", 0.8182, 0.6707, 0.9565], ["Si", 0.1096, 0.372, 0.8469], ["O", 0.9341, 0.1318, 0.9192], ["O", 0.466, 0.0322, 0.96], ["O", 0.1904, 0.4506, 0.7269], ["O", 0.5084, 0.181, 0.6652], ["N", 0.532, 0.966, 0.6435], ["O", 0.1298, 0.5575, 0.7716], ["Si", 0.9073, 0.1893, 0.6675], ["Si", 0.7501, 0.6582, 0.9255], ["N", 0.8343, 0.6808, 0.6348], ["Si", 0.5802, 0.9186, 0.7152], ["O", 0.5159, 0.0084, 0.7014], ["O", 0.7223, 0.1481, 0.8177], ["Si", 0.4724, 0.183, 0.8826], ["O", 0.5293, 0.3428, 0.8717], ["O", 0.9284, 0.1949, 0.6332], ["O", 0.4486, 0.4683, 0.9631], ["Si", 0.9471, 0.6973, 0.8718], ["O", 0.1796, 0.1208, 0.7966], ["Si", 0.6202, 0.6982, 0.7034], ["O", 0.3082, 0.096, 0.8747], ["O", 0.2147, 0.23, 0.7343], ["Si", 0.368, 0.8945, 0.8154], ["O", 0.36, 0.1973, 0.9616], ["Si", 0.8262, 0.1009, 0.7478], ["O", 0.0292, 0.9699, 0.7301], ["O", 0.5553, 0.4956, 0.6328], ["Si", 0.2633, 0.0506, 0.7827], ["Si", 0.1767, 0.6155, 0.6518], ["O", 0.1757, 0.8818, 0.9655], ["O", 0.1482, 0.4959, 0.8246], ["Si", 0.0745, 0.4619, 0.7076], ["O", 0.8897, 0.2487, 0.9641], ["Si", 0.5786, 0.0857, 0.6705], ["Si", 0.1967, 0.0788, 0.7256], ["Si", 0.2611, 0.6223, 0.9404], ["O", 0.5054, 0.3717, 0.7552], ["Si", 0.0354, 0.4874, 0.8961], ["O", 0.979, 0.236, 0.7455], ["O", 0.9645, 0.0826, 0.677], ["Si", 0.9689, 0.5076, 0.7666], ["Si", 0.6712, 0.6451, 0.645], ["O", 0.3252, 0.0132, 0.8102], ["Si", 0.809, 0.9031, 0.7946], ["O", 0.275, 0.9253, 0.9143], ["O", 0.98, 0.571, 0.8771], ["O", 0.6834, 0.5324, 0.799], ["O", 0.7489, 0.1658, 0.6718], ["O", 0.3355, 0.2352, 0.6405], ["O", 0.2257, 0.7477, 0.8116], ["Si", 0.522, 0.6993, 0.905], ["N", 0.2836, 0.0351, 0.7494], ["O", 0.6631, 0.3074, 0.9617], ["Si", 0.7236, 0.2301, 0.7893], ["O", 0.5988, 0.2645, 0.792], ["O", 0.1326, 0.595, 0.9206], ["Si", 0.0499, 0.1121, 0.9377], ["O", 0.1639, 0.5951, 0.6859], ["O", 0.2031, 0.3547, 0.7804], ["N", 0.9566, 0.4822, 0.7296], ["O", 0.7633, 0.806, 0.7196], ["O", 0.0757, 0.998, 0.6352], ["O", 0.8697, 0.0129, 0.8208], ["Si", 0.507, 0.7991, 0.7786], ["Si", 0.918, 0.827, 0.7152], ["Si", 0.8452, 0.651, 0.8053], ["O", 0.0859, 0.8521, 0.8736], ["O", 0.4769, 0.9191, 0.7902], ["O", 0.7475, 0.0303, 0.7185], ["O", 0.8801, 0.6642, 0.8396], ["Si", 0.1864, 0.9794, 0.8948], ["O", 0.3789, 0.6497, 0.7893], ["Si", 0.2524, 0.2856, 0.8053], ["O", 0.5126, 0.581, 0.8822], ["Si", 0.9548, 0.7064, 0.6596], ["O", 0.6627, 0.7445, 0.9239], ["N", 0.5469, 0.7922, 0.69], ["Si", 0.5199, 0.811, 0.6541], ["Si", 0.5843, 0.1764, 0.9414], ["O", 0.4436, 0.3316, 0.6966], ["O", 0.9, 0.5662, 0.6794], ["O", 0.1161, 0.048, 0.9144], ["O", 0.5288, 0.5672, 0.7242], ["Si", 0.5405, 0.4256, 0.7225], ["O", 0.498, 0.1956, 0.9166], ["O", 0.8747, 0.8035, 0.7957], ["Si", 0.8578, 0.2148, 0.9305], ["O", 0.8554, 0.7061, 0.898], ["O", 0.9071, 0.6883, 0.7288], ["O", 0.9647, 0.9944, 0.9616], ["Si", 0.3063, 0.9093, 0.9468], ["O", 0.1328, 0.4417, 0.8783], ["Si", 0.1488, 0.3168, 0.7473], ["Si", 0.5114, 0.442, 0.8953], ["O", 0.3818, 0.6116, 0.9241], ["O", 0.6938, 0.4419, 0.7176], ["N", 0.1682, 0.2698, 0.9539], ["O", 0.6874, 0.1248, 0.9281], ["N", 0.6274, 0.7702, 0.636], ["O", 0.9992, 0.3304, 0.686], ["Si", 0.3776, 0.2099, 0.6721], ["O", 0.7156, 0.0073, 0.8619]]}, "definitions": "The barrier for holes is the channel's valence edge less the insulator's, and that for electrons is the insulator's conduction edge less the channel's. By our own rule, the glass's valence edge passes over one filled level for every 20 anions, which in oxides usually puts it 0.2 to 0.7 eV under the highest, and with nitrogen can put it further. Its conduction edge passes over up to as many empty levels that are spread over fewer than ten atoms.", "run_times": ["r²SCAN and HSE06 on the channel's crystal (4 atoms): 11 s on 16 vCPUs (Intel Xeon).", "melt, quench and vibrations of the glass with PET-MAD, 6 runs (119 atoms): 1,652 to 2,579 s each on 4 vCPUs (AMD EPYC).", "r²SCAN relaxation of the glass in the DFT code, 6 runs (119 atoms): 101 to 241 s each on 16 vCPUs (AMD EPYC, Intel Xeon).", "levels of the glass in the DFT code, once with HSE06 and twice with dielectric-dependent PBE0, 6 runs (119 atoms): 208 to 285 s each on 16 vCPUs (AMD EPYC).", "melt and quench of the insulator on the channel with PET-MAD, 10 runs (301 atoms): 789 to 1,526 s each on 16 vCPUs (AMD EPYC, Intel Xeon).", "r²SCAN relaxation of the stack in the DFT code, 10 runs (391 atoms): 359 to 948 s each on 16 vCPUs (AMD EPYC, Intel Xeon)."]}